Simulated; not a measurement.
{"material": "amorphous P₀.₆Hf₀.₄O₁.₉₇N₀.₂₂ on 4H-SiC", "family": "amorphous insulators on GaN and silicon carbide", "design": {"channel": "4H-SiC", "host": "P", "guest": "Hf", "share": 0.4, "nitrogen": 0.1}, "what": "one periodic stack of amorphous P₀.₆Hf₀.₄O₁.₉₇N₀.₂₂ and 4H-SiC(0001), with two interfaces", "formula": "Hf12C120H24N8O69P18Si120", "method": "Quenched from the melt with the learned potential PET-MAD, and partly relaxed in r²SCAN with the channel's inner planes held. The barriers use this stack's line-up, HSE06 edges for the channel, and dielectric-dependent PBE0 edges for the vibrating glass. The channel is two mirrored halves, whose backs are capped with hydrogen and face each other across a gap.", "check_against_measurements": {"summary": "Barriers for holes were compared with 18 photoemission values from three groups, mostly of simple oxides on GaN. A change of insulator within one group's values was 0.63 eV off, against 1.03 eV for predicting no change, but among the metal oxides alone it was hardly better than predicting no change. Barriers for electrons failed the same check (1.6 eV off, no better than no change), and oxynitrides, the interface's own dipole and the other properties are unchecked.", "properties": {"barrier for holes": {"bar": "missed, with an error in a change of 0.63 eV, where 0.5 was allowed and predicting no change gives 1.03", "least_change_taken_as_resolved": "0.65 eV"}}, "failed": {"barrier for electrons": "an error in a change of 1.63 eV, against a bar of 0.50 and 1.60 for predicting no change"}}, "known_limit": "Against 12 measured cases on GaN and SiC, ten of this method's conduction edges were within about 0.8 eV, as often high as low. MgO's was about 3 eV too low, and that of an oxide of Al and Ti 1.5 eV too high. So a change in the barrier for electrons between insulators was no better than predicting none.", "caveats": ["By our own rule, a cell is partly crystallised if its cations' strongest Bragg peak is over half a perfect crystal's. Glassy ones have 0.15 to 0.4 of it, and some lie between.", "The hybrid's gaps of these glasses can miss those of real films by about 2 eV either way. Silica's is 9.9 eV against a measured 8.9 (Afanas'ev and Stesmans, 2000), and MgO's barriers on GaN are 2.3 eV for holes and 0.1 for electrons, against a measured 1.2 and 2.8 (Supardan and colleagues, 2019)."], "quench_ps": 13.8, "partly_crystallised": false, "strongest_bragg_peak_of_the_cations": 0.197, "barriers_ev": {"electrons": 2.865, "holes": 1.647}, "r2scan_gap_at_one_k_point_ev": 0.018, "largest_force_left_ev_angstrom": 0.074, "structure_from_learned_potential": {"lattice_angstrom": [[9.228, 5.328, 0.0], [-9.228, 5.328, 0.0], [0.0, 0.0, 44.7]], "sites_fractional": [["Si", 0.9922, 0.4957, 0.6123], ["Si", 0.1642, 0.8325, 0.6112], ["Si", 0.001, 0.0047, 0.6131], ["Si", 0.1639, 0.3387, 0.616], ["Si", 0.3327, 0.6755, 0.6136], ["Si", 0.336, 0.1724, 0.6127], ["Si", 0.5012, 0.5003, 0.6128], ["Si", 0.669, 0.8358, 0.6147], ["Si", 0.5027, 0.0042, 0.6128], ["Si", 0.6634, 0.3358, 0.6121], ["Si", 0.833, 0.668, 0.6138], ["Si", 0.8369, 0.1714, 0.6145], ["C", 0.1632, 0.6649, 0.5987], ["C", 0.3333, 0.0025, 0.5997], ["C", 0.1686, 0.1733, 0.6006], ["C", 0.3331, 0.5049, 0.6017], ["C", 0.5008, 0.8361, 0.5994], ["C", 0.4991, 0.3353, 0.5973], ["C", 0.6663, 0.668, 0.5996], ["C", 0.834, 0.0039, 0.5993], ["C", 0.6695, 0.1711, 0.5995], ["C", 0.83, 0.5015, 0.5988], ["C", 0.9996, 0.8358, 0.5989], ["C", 0.0001, 0.3337, 0.5989], ["Si", 0.1661, 0.666, 0.5565], ["Si", 0.3334, 0.0007, 0.5568], ["Si", 0.1668, 0.1684, 0.5574], ["Si", 0.333, 0.5009, 0.5576], ["Si", 0.5003, 0.8335, 0.557], ["Si", 0.5, 0.3337, 0.556], ["Si", 0.6666, 0.6669, 0.5572], ["Si", 0.8332, 0.0009, 0.5572], ["Si", 0.6677, 0.1674, 0.557], ["Si", 0.8324, 0.5002, 0.5566], ["Si", 0.9995, 0.8336, 0.5567], ["Si", 0.9999, 0.3325, 0.5569], ["C", 0.1667, 0.5, 0.5428], ["C", 0.3333, 0.8333, 0.5428], ["C", 0.1667, 1.0, 0.5428], ["C", 0.3333, 0.3333, 0.5428], ["C", 0.5, 0.6667, 0.5428], ["C", 0.5, 0.1667, 0.5428], ["C", 0.6667, 0.5, 0.5428], ["C", 0.8333, 0.8333, 0.5428], ["C", 0.6667, 1.0, 0.5428], ["C", 0.8333, 0.3333, 0.5428], ["C", 0.0, 0.6667, 0.5428], ["C", 0.0, 0.1667, 0.5428], ["Si", 0.1667, 0.5, 0.5004], ["Si", 0.3333, 0.8333, 0.5004], ["Si", 0.1667, 1.0, 0.5004], ["Si", 0.3333, 0.3333, 0.5004], ["Si", 0.5, 0.6667, 0.5004], ["Si", 0.5, 0.1667, 0.5004], ["Si", 0.6667, 0.5, 0.5004], ["Si", 0.8333, 0.8333, 0.5004], ["Si", 0.6667, 1.0, 0.5004], ["Si", 0.8333, 0.3333, 0.5004], ["Si", 0.0, 0.6667, 0.5004], ["Si", 0.0, 0.1667, 0.5004], ["C", 0.1667, 0.6667, 0.4863], ["C", 0.3333, 0.0, 0.4863], ["C", 0.1667, 0.1667, 0.4863], ["C", 0.3333, 0.5, 0.4863], ["C", 0.5, 0.8333, 0.4863], ["C", 0.5, 0.3333, 0.4863], ["C", 0.6667, 0.6667, 0.4863], ["C", 0.8333, 0.0, 0.4863], ["C", 0.6667, 0.1667, 0.4863], ["C", 0.8333, 0.5, 0.4863], ["C", 0.0, 0.8333, 0.4863], ["C", 0.0, 0.3333, 0.4863], ["Si", 0.1667, 0.6667, 0.4441], ["Si", 0.3333, 0.0, 0.4441], ["Si", 0.1667, 0.1667, 0.4441], ["Si", 0.3333, 0.5, 0.4441], ["Si", 0.5, 0.8333, 0.4441], ["Si", 0.5, 0.3333, 0.4441], ["Si", 0.6667, 0.6667, 0.4441], ["Si", 0.8333, 0.0, 0.4441], ["Si", 0.6667, 0.1667, 0.4441], ["Si", 0.8333, 0.5, 0.4441], ["Si", 0.0, 0.8333, 0.4441], ["Si", 0.0, 0.3333, 0.4441], ["C", 1.0, 0.5, 0.4301], ["C", 0.1667, 0.8333, 0.4301], ["C", 0.0, 0.0, 0.4301], ["C", 0.1667, 0.3333, 0.4301], ["C", 0.3333, 0.6667, 0.4301], ["C", 0.3333, 0.1667, 0.4301], ["C", 0.5, 0.5, 0.4301], ["C", 0.6667, 0.8333, 0.4301], ["C", 0.5, 1.0, 0.4301], ["C", 0.6667, 0.3333, 0.4301], ["C", 0.8333, 0.6667, 0.4301], ["C", 0.8333, 0.1667, 0.4301], ["Si", 1.0, 0.5, 0.3878], ["Si", 0.1667, 0.8333, 0.3878], ["Si", 0.0, 0.0, 0.3878], ["Si", 0.1667, 0.3333, 0.3878], ["Si", 0.3333, 0.6667, 0.3878], ["Si", 0.3333, 0.1667, 0.3878], ["Si", 0.5, 0.5, 0.3878], ["Si", 0.6667, 0.8333, 0.3878], ["Si", 0.5, 1.0, 0.3878], ["Si", 0.6667, 0.3333, 0.3878], ["Si", 0.8333, 0.6667, 0.3878], ["Si", 0.8333, 0.1667, 0.3878], ["C", 0.1667, 0.6667, 0.3736], ["C", 0.3333, 0.0, 0.3736], ["C", 0.1667, 0.1667, 0.3736], ["C", 0.3333, 0.5, 0.3736], ["C", 0.5, 0.8333, 0.3736], ["C", 0.5, 0.3333, 0.3736], ["C", 0.6667, 0.6667, 0.3736], ["C", 0.8333, 0.0, 0.3736], ["C", 0.6667, 0.1667, 0.3736], ["C", 0.8333, 0.5, 0.3736], ["C", 0.0, 0.8333, 0.3736], ["C", 0.0, 0.3333, 0.3736], ["H", 0.1667, 0.6667, 0.3497], ["H", 0.3333, 0.0, 0.3497], ["H", 0.1667, 0.1667, 0.3497], ["H", 0.3333, 0.5, 0.3497], ["H", 0.5, 0.8333, 0.3497], ["H", 0.5, 0.3333, 0.3497], ["H", 0.6667, 0.6667, 0.3497], ["H", 0.8333, 0.0, 0.3497], ["H", 0.6667, 0.1667, 0.3497], ["H", 0.8333, 0.5, 0.3497], ["H", 0.0, 0.8333, 0.3497], ["H", 0.0, 0.3333, 0.3497], ["Si", 0.0059, 0.5053, 0.0012], ["Si", 0.1675, 0.8322, 1.0], ["Si", 0.001, 0.0056, 0.9999], ["Si", 0.1647, 0.332, 0.0003], ["Si", 0.3322, 0.6689, 0.0009], ["Si", 0.3264, 0.171, 0.9978], ["Si", 0.5045, 0.5019, 0.0019], ["Si", 0.6697, 0.8334, 0.9983], ["Si", 0.5025, 0.0029, 0.9982], ["Si", 0.6664, 0.3382, 0.0004], ["Si", 0.8332, 0.6675, 0.0026], ["Si", 0.8348, 0.1738, 0.9997], ["C", 0.1686, 0.6695, 0.0161], ["C", 0.3336, 0.0026, 0.0119], ["C", 0.1653, 0.1684, 0.0158], ["C", 0.3357, 0.5025, 0.0133], ["C", 0.5016, 0.8355, 0.0129], ["C", 0.4989, 0.3328, 0.0145], ["C", 0.6682, 0.6692, 0.0157], ["C", 0.8318, 0.0034, 0.0135], ["C", 0.6653, 0.1701, 0.0135], ["C", 0.8358, 0.5006, 0.0147], ["C", 0.0014, 0.8351, 0.0135], ["C", 0.0008, 0.3375, 0.0148], ["Si", 0.167, 0.6672, 0.0572], ["Si", 0.3335, 0.0007, 0.0552], ["Si", 0.1665, 0.1669, 0.0566], ["Si", 0.3337, 0.5003, 0.0561], ["Si", 0.5005, 0.8341, 0.0557], ["Si", 0.4993, 0.3325, 0.0563], ["Si", 0.6669, 0.6675, 0.057], ["Si", 0.833, 0.0008, 0.0557], ["Si", 0.666, 0.1671, 0.056], ["Si", 0.8337, 0.4995, 0.0567], ["Si", 0.0007, 0.8341, 0.0561], ["Si", 0.9999, 0.3336, 0.0565], ["C", 0.1667, 0.5, 0.0703], ["C", 0.3333, 0.8333, 0.0703], ["C", 0.1667, 1.0, 0.0703], ["C", 0.3333, 0.3333, 0.0703], ["C", 0.5, 0.6667, 0.0703], ["C", 0.5, 0.1667, 0.0703], ["C", 0.6667, 0.5, 0.0703], ["C", 0.8333, 0.8333, 0.0703], ["C", 0.6667, 1.0, 0.0703], ["C", 0.8333, 0.3333, 0.0703], ["C", 0.0, 0.6667, 0.0703], ["C", 0.0, 0.1667, 0.0703], ["Si", 0.1667, 0.5, 0.1127], ["Si", 0.3333, 0.8333, 0.1127], ["Si", 0.1667, 1.0, 0.1127], ["Si", 0.3333, 0.3333, 0.1127], ["Si", 0.5, 0.6667, 0.1127], ["Si", 0.5, 0.1667, 0.1127], ["Si", 0.6667, 0.5, 0.1127], ["Si", 0.8333, 0.8333, 0.1127], ["Si", 0.6667, 1.0, 0.1127], ["Si", 0.8333, 0.3333, 0.1127], ["Si", 0.0, 0.6667, 0.1127], ["Si", 0.0, 0.1667, 0.1127], ["C", 0.1667, 0.6667, 0.1268], ["C", 0.3333, 0.0, 0.1268], ["C", 0.1667, 0.1667, 0.1268], ["C", 0.3333, 0.5, 0.1268], ["C", 0.5, 0.8333, 0.1268], ["C", 0.5, 0.3333, 0.1268], ["C", 0.6667, 0.6667, 0.1268], ["C", 0.8333, 0.0, 0.1268], ["C", 0.6667, 0.1667, 0.1268], ["C", 0.8333, 0.5, 0.1268], ["C", 0.0, 0.8333, 0.1268], ["C", 0.0, 0.3333, 0.1268], ["Si", 0.1667, 0.6667, 0.169], ["Si", 0.3333, 0.0, 0.169], ["Si", 0.1667, 0.1667, 0.169], ["Si", 0.3333, 0.5, 0.169], ["Si", 0.5, 0.8333, 0.169], ["Si", 0.5, 0.3333, 0.169], ["Si", 0.6667, 0.6667, 0.169], ["Si", 0.8333, 0.0, 0.169], ["Si", 0.6667, 0.1667, 0.169], ["Si", 0.8333, 0.5, 0.169], ["Si", 0.0, 0.8333, 0.169], ["Si", 0.0, 0.3333, 0.169], ["C", 1.0, 0.5, 0.1829], ["C", 0.1667, 0.8333, 0.1829], ["C", 0.0, 0.0, 0.1829], ["C", 0.1667, 0.3333, 0.1829], ["C", 0.3333, 0.6667, 0.1829], ["C", 0.3333, 0.1667, 0.1829], ["C", 0.5, 0.5, 0.1829], ["C", 0.6667, 0.8333, 0.1829], ["C", 0.5, 1.0, 0.1829], ["C", 0.6667, 0.3333, 0.1829], ["C", 0.8333, 0.6667, 0.1829], ["C", 0.8333, 0.1667, 0.1829], ["Si", 1.0, 0.5, 0.2253], ["Si", 0.1667, 0.8333, 0.2253], ["Si", 0.0, 0.0, 0.2253], ["Si", 0.1667, 0.3333, 0.2253], ["Si", 0.3333, 0.6667, 0.2253], ["Si", 0.3333, 0.1667, 0.2253], ["Si", 0.5, 0.5, 0.2253], ["Si", 0.6667, 0.8333, 0.2253], ["Si", 0.5, 1.0, 0.2253], ["Si", 0.6667, 0.3333, 0.2253], ["Si", 0.8333, 0.6667, 0.2253], ["Si", 0.8333, 0.1667, 0.2253], ["C", 0.1667, 0.6667, 0.2394], ["C", 0.3333, 0.0, 0.2394], ["C", 0.1667, 0.1667, 0.2394], ["C", 0.3333, 0.5, 0.2394], ["C", 0.5, 0.8333, 0.2394], ["C", 0.5, 0.3333, 0.2394], ["C", 0.6667, 0.6667, 0.2394], ["C", 0.8333, 0.0, 0.2394], ["C", 0.6667, 0.1667, 0.2394], ["C", 0.8333, 0.5, 0.2394], ["C", 0.0, 0.8333, 0.2394], ["C", 0.0, 0.3333, 0.2394], ["H", 0.1667, 0.6667, 0.2634], ["H", 0.3333, 0.0, 0.2634], ["H", 0.1667, 0.1667, 0.2634], ["H", 0.3333, 0.5, 0.2634], ["H", 0.5, 0.8333, 0.2634], ["H", 0.5, 0.3333, 0.2634], ["H", 0.6667, 0.6667, 0.2634], ["H", 0.8333, 0.0, 0.2634], ["H", 0.6667, 0.1667, 0.2634], ["H", 0.8333, 0.5, 0.2634], ["H", 0.0, 0.8333, 0.2634], ["H", 0.0, 0.3333, 0.2634], ["O", 0.2281, 0.9972, 0.7562], ["P", 0.8332, 0.5787, 0.7552], ["Hf", 0.9993, 0.5572, 0.8136], ["P", 0.884, 0.3412, 0.751], ["O", 0.4289, 0.8795, 0.8428], ["Hf", 0.2666, 0.4482, 0.8184], ["O", 0.1523, 0.3272, 0.9652], ["O", 0.6798, 0.1528, 0.9191], ["O", 0.8, 0.2139, 0.7744], ["O", 0.2093, 0.6018, 0.8159], ["O", 0.3791, 0.1671, 0.8766], ["O", 0.3143, 0.871, 0.6936], ["O", 0.7823, 0.4092, 0.7495], ["O", 0.637, 0.3343, 0.6492], ["P", 0.7972, 0.2352, 0.8118], ["O", 0.8264, 0.1971, 0.9647], ["O", 0.8383, 0.1765, 0.6525], ["O", 0.5028, 0.3363, 0.6966], ["O", 0.5897, 0.9576, 0.7154], ["P", 0.0911, 0.8685, 0.8434], ["O", 0.145, 0.0126, 0.8255], ["O", 0.5367, 0.5061, 0.9656], ["O", 0.1759, 0.6634, 0.9161], ["O", 0.4611, 0.4234, 0.8734], ["Hf", 0.1313, 0.1726, 0.935], ["O", 0.4628, 0.5225, 0.8097], ["Hf", 0.6662, 0.0012, 0.6723], ["P", 0.3667, 0.2772, 0.8547], ["O", 0.5573, 0.8738, 0.7979], ["O", 0.1748, 0.4617, 0.718], ["O", 0.0329, 0.5345, 0.9644], ["O", 0.3084, 0.1842, 0.963], ["Hf", 0.327, 0.1574, 0.7863], ["O", 0.252, 0.3526, 0.9089], ["O", 0.8384, 0.6743, 0.65], ["O", 0.7061, 0.5894, 0.7442], ["P", 0.5342, 0.0114, 0.926], ["P", 0.2332, 0.7553, 0.6703], ["O", 0.6705, 0.8139, 0.9631], ["N", 0.034, 0.4538, 0.7664], ["O", 0.5446, 0.7144, 0.7351], ["P", 0.7035, 0.8789, 0.7903], ["O", 0.3, 0.5157, 0.767], ["Hf", 0.234, 0.6926, 0.8593], ["Hf", 0.0331, 0.1264, 0.8271], ["O", 0.515, 0.0094, 0.6491], ["N", 0.3942, 0.9991, 0.9138], ["P", 0.2855, 0.0166, 0.8935], ["O", 0.9527, 0.2706, 0.8218], ["P", 0.8613, 0.2461, 0.9284], ["O", 0.184, 0.2366, 0.7939], ["O", 0.8726, 0.858, 0.9091], ["O", 0.5562, 0.8866, 0.9173], ["P", 0.1702, 0.6666, 0.9486], ["P", 0.5165, 0.9806, 0.8177], ["Hf", 0.0373, 0.4004, 0.6811], ["O", 0.2371, 0.6979, 0.7465], ["P", 0.8626, 0.8725, 0.8743], ["N", 0.2174, 0.2716, 0.8507], ["Hf", 0.8834, 0.8435, 0.6756], ["O", 0.8131, 0.6426, 0.9662], ["O", 0.3054, 0.6689, 0.9643], ["O", 0.8334, 0.9789, 0.8083], ["O", 0.0422, 0.8793, 0.7017], ["O", 0.1194, 0.6257, 0.6877], ["O", 0.7959, 0.3755, 0.8153], ["O", 0.1673, 0.802, 0.9632], ["O", 0.6821, 0.55, 0.9192], ["O", 0.0061, 0.0131, 0.9647], ["O", 0.3637, 0.1987, 0.6496], ["Hf", 0.166, 0.8403, 0.7284], ["O", 0.1496, 0.3514, 0.6527], ["O", 0.889, 0.2897, 0.7192], ["O", 0.0036, 0.0056, 0.6493], ["N", 0.3021, 0.5454, 0.8651], ["O", 0.6955, 0.8005, 0.8719], ["O", 0.517, 0.0069, 0.962], ["O", 0.9681, 0.4712, 0.6478], ["O", 0.0239, 0.5615, 0.8568], ["O", 0.6788, 0.7298, 0.7885], ["O", 0.7384, 0.9499, 0.7578], ["O", 0.4339, 0.031, 0.7982], ["O", 0.1646, 0.8178, 0.6482], ["P", 0.6753, 0.5135, 0.9509], ["P", 0.6533, 0.8692, 0.7287], ["N", 0.6824, 0.8459, 0.6524], ["O", 0.4531, 0.3347, 0.7651], ["O", 0.1165, 0.7766, 0.8205], ["O", 0.9361, 0.1581, 0.9204], ["P", 0.1904, 0.5381, 0.7481], ["Hf", 0.6546, 0.767, 0.9176], ["Hf", 0.5127, 0.542, 0.7666], ["O", 0.9396, 0.0359, 0.8668], ["O", 0.9689, 0.6628, 0.737], ["O", 0.6724, 0.3729, 0.9631], ["N", 0.9298, 0.798, 0.8543], ["P", 0.3588, 0.4794, 0.8895], ["O", 0.869, 0.6133, 0.7879], ["O", 0.4603, 0.5954, 0.9115], ["O", 0.78, 0.9019, 0.7074], ["P", 0.5011, 0.335, 0.6641], ["O", 0.1758, 0.0389, 0.911], ["O", 0.5009, 0.4719, 0.6496], ["N", 0.6719, 0.1049, 0.8279], ["N", 0.2037, 0.8857, 0.8704], ["O", 0.4371, 0.2638, 0.8266], ["O", 0.3228, 0.7027, 0.6512]]}, "structure_after_r2scan": {"lattice_angstrom": [[9.228, 5.328, 0.0], [-9.228, 5.328, 0.0], [0.0, 0.0, 44.7]], "sites_fractional": [["Si", 0.9922, 0.495, 0.6116], ["Si", 0.1657, 0.8305, 0.6116], ["Si", 0.0019, 0.003, 0.6133], ["Si", 0.164, 0.3372, 0.6146], ["Si", 0.3332, 0.6728, 0.6128], ["Si", 0.3359, 0.1716, 0.6124], ["Si", 0.5013, 0.4997, 0.6124], ["Si", 0.671, 0.8383, 0.6149], ["Si", 0.5021, 0.0028, 0.6126], ["Si", 0.6635, 0.3354, 0.6119], ["Si", 0.8334, 0.6667, 0.6127], ["Si", 0.8372, 0.1707, 0.614], ["C", 0.1639, 0.6638, 0.5984], ["C", 0.3331, 0.0015, 0.5998], ["C", 0.1685, 0.1714, 0.6002], ["C", 0.3339, 0.5037, 0.601], ["C", 0.5013, 0.8353, 0.5993], ["C", 0.4993, 0.3347, 0.597], ["C", 0.6665, 0.6686, 0.5997], ["C", 0.8358, 0.004, 0.5991], ["C", 0.6692, 0.1702, 0.5995], ["C", 0.8298, 0.5004, 0.5982], ["C", 0.0013, 0.8348, 0.599], ["C", 0.0001, 0.3331, 0.5982], ["Si", 0.166, 0.6657, 0.5564], ["Si", 0.3333, 0.0004, 0.5569], ["Si", 0.1667, 0.1678, 0.5573], ["Si", 0.3332, 0.5007, 0.5574], ["Si", 0.5006, 0.8335, 0.557], ["Si", 0.5, 0.3336, 0.5559], ["Si", 0.6665, 0.6672, 0.5572], ["Si", 0.8337, 0.001, 0.5572], ["Si", 0.6677, 0.1674, 0.557], ["Si", 0.8323, 0.4999, 0.5564], ["Si", 0.0001, 0.8335, 0.5568], ["Si", 0.9997, 0.3323, 0.5566], ["C", 0.1667, 0.5, 0.5428], ["C", 0.3333, 0.8333, 0.5428], ["C", 0.1667, 1.0, 0.5428], ["C", 0.3333, 0.3333, 0.5428], ["C", 0.5, 0.6667, 0.5428], ["C", 0.5, 0.1667, 0.5428], ["C", 0.6667, 0.5, 0.5428], ["C", 0.8333, 0.8333, 0.5428], ["C", 0.6667, 1.0, 0.5428], ["C", 0.8333, 0.3333, 0.5428], ["C", 0.0, 0.6667, 0.5428], ["C", 0.0, 0.1667, 0.5428], ["Si", 0.1667, 0.5, 0.5004], ["Si", 0.3333, 0.8333, 0.5004], ["Si", 0.1667, 1.0, 0.5004], ["Si", 0.3333, 0.3333, 0.5004], ["Si", 0.5, 0.6667, 0.5004], ["Si", 0.5, 0.1667, 0.5004], ["Si", 0.6667, 0.5, 0.5004], ["Si", 0.8333, 0.8333, 0.5004], ["Si", 0.6667, 1.0, 0.5004], ["Si", 0.8333, 0.3333, 0.5004], ["Si", 0.0, 0.6667, 0.5004], ["Si", 0.0, 0.1667, 0.5004], ["C", 0.1667, 0.6667, 0.4863], ["C", 0.3333, 0.0, 0.4863], ["C", 0.1667, 0.1667, 0.4863], ["C", 0.3333, 0.5, 0.4863], ["C", 0.5, 0.8333, 0.4863], ["C", 0.5, 0.3333, 0.4863], ["C", 0.6667, 0.6667, 0.4863], ["C", 0.8333, 0.0, 0.4863], ["C", 0.6667, 0.1667, 0.4863], ["C", 0.8333, 0.5, 0.4863], ["C", 0.0, 0.8333, 0.4863], ["C", 0.0, 0.3333, 0.4863], ["Si", 0.1667, 0.6667, 0.4441], ["Si", 0.3333, 0.0, 0.4441], ["Si", 0.1667, 0.1667, 0.4441], ["Si", 0.3333, 0.5, 0.4441], ["Si", 0.5, 0.8333, 0.4441], ["Si", 0.5, 0.3333, 0.4441], ["Si", 0.6667, 0.6667, 0.4441], ["Si", 0.8333, 0.0, 0.4441], ["Si", 0.6667, 0.1667, 0.4441], ["Si", 0.8333, 0.5, 0.4441], ["Si", 0.0, 0.8333, 0.4441], ["Si", 0.0, 0.3333, 0.4441], ["C", 1.0, 0.5, 0.4301], ["C", 0.1667, 0.8333, 0.4301], ["C", 0.0, 0.0, 0.4301], ["C", 0.1667, 0.3333, 0.4301], ["C", 0.3333, 0.6667, 0.4301], ["C", 0.3333, 0.1667, 0.4301], ["C", 0.5, 0.5, 0.4301], ["C", 0.6667, 0.8333, 0.4301], ["C", 0.5, 1.0, 0.4301], ["C", 0.6667, 0.3333, 0.4301], ["C", 0.8333, 0.6667, 0.4301], ["C", 0.8333, 0.1667, 0.4301], ["Si", 1.0, 0.5, 0.3878], ["Si", 0.1667, 0.8333, 0.3878], ["Si", 0.0, 0.0, 0.3878], ["Si", 0.1667, 0.3333, 0.3878], ["Si", 0.3333, 0.6667, 0.3878], ["Si", 0.3333, 0.1667, 0.3878], ["Si", 0.5, 0.5, 0.3878], ["Si", 0.6667, 0.8333, 0.3878], ["Si", 0.5, 1.0, 0.3878], ["Si", 0.6667, 0.3333, 0.3878], ["Si", 0.8333, 0.6667, 0.3878], ["Si", 0.8333, 0.1667, 0.3878], ["C", 0.1667, 0.6667, 0.3736], ["C", 0.3333, 0.0, 0.3736], ["C", 0.1667, 0.1667, 0.3736], ["C", 0.3333, 0.5, 0.3736], ["C", 0.5, 0.8333, 0.3736], ["C", 0.5, 0.3333, 0.3736], ["C", 0.6667, 0.6667, 0.3736], ["C", 0.8333, 0.0, 0.3736], ["C", 0.6667, 0.1667, 0.3736], ["C", 0.8333, 0.5, 0.3736], ["C", 0.0, 0.8333, 0.3736], ["C", 0.0, 0.3333, 0.3736], ["H", 0.1667, 0.6667, 0.3497], ["H", 0.3333, 0.0, 0.3497], ["H", 0.1667, 0.1667, 0.3497], ["H", 0.3333, 0.5, 0.3497], ["H", 0.5, 0.8333, 0.3497], ["H", 0.5, 0.3333, 0.3497], ["H", 0.6667, 0.6667, 0.3497], ["H", 0.8333, 0.0, 0.3497], ["H", 0.6667, 0.1667, 0.3497], ["H", 0.8333, 0.5, 0.3497], ["H", 0.0, 0.8333, 0.3497], ["H", 0.0, 0.3333, 0.3497], ["Si", 0.004, 0.5009, 0.0012], ["Si", 0.1664, 0.8275, 0.9994], ["Si", 0.9991, 0.0002, 0.9999], ["Si", 0.1645, 0.3283, 0.9997], ["Si", 0.3315, 0.6648, 0.0009], ["Si", 0.327, 0.1658, 0.9983], ["Si", 0.5027, 0.4983, 0.002], ["Si", 0.6675, 0.828, 0.9986], ["Si", 0.5022, 0.998, 0.9986], ["Si", 0.6655, 0.334, 0.001], ["Si", 0.8317, 0.6635, 0.0022], ["Si", 0.8336, 0.1667, 0.0011], ["C", 0.1675, 0.6657, 0.0156], ["C", 0.3334, 0.9982, 0.0115], ["C", 0.1648, 0.1645, 0.0153], ["C", 0.3341, 0.4987, 0.013], ["C", 0.5005, 0.8315, 0.0129], ["C", 0.4977, 0.3293, 0.0144], ["C", 0.6672, 0.6652, 0.0156], ["C", 0.8307, 0.998, 0.0137], ["C", 0.6652, 0.1664, 0.0133], ["C", 0.8351, 0.4976, 0.0145], ["C", 0.0006, 0.831, 0.0129], ["C", 0.9999, 0.3331, 0.0142], ["Si", 0.1668, 0.6667, 0.057], ["Si", 0.3331, 0.9996, 0.0553], ["Si", 0.1663, 0.1664, 0.0564], ["Si", 0.3335, 0.4996, 0.0561], ["Si", 0.5002, 0.8331, 0.0558], ["Si", 0.499, 0.332, 0.0564], ["Si", 0.6667, 0.6669, 0.0569], ["Si", 0.8328, 0.9996, 0.056], ["Si", 0.6658, 0.1666, 0.0562], ["Si", 0.8337, 0.4992, 0.0567], ["Si", 0.0005, 0.8332, 0.056], ["Si", 0.0, 0.3331, 0.0564], ["C", 0.1667, 0.5, 0.0703], ["C", 0.3333, 0.8333, 0.0703], ["C", 0.1667, 1.0, 0.0703], ["C", 0.3333, 0.3333, 0.0703], ["C", 0.5, 0.6667, 0.0703], ["C", 0.5, 0.1667, 0.0703], ["C", 0.6667, 0.5, 0.0703], ["C", 0.8333, 0.8333, 0.0703], ["C", 0.6667, 1.0, 0.0703], ["C", 0.8333, 0.3333, 0.0703], ["C", 0.0, 0.6667, 0.0703], ["C", 0.0, 0.1667, 0.0703], ["Si", 0.1667, 0.5, 0.1127], ["Si", 0.3333, 0.8333, 0.1127], ["Si", 0.1667, 1.0, 0.1127], ["Si", 0.3333, 0.3333, 0.1127], ["Si", 0.5, 0.6667, 0.1127], ["Si", 0.5, 0.1667, 0.1127], ["Si", 0.6667, 0.5, 0.1127], ["Si", 0.8333, 0.8333, 0.1127], ["Si", 0.6667, 1.0, 0.1127], ["Si", 0.8333, 0.3333, 0.1127], ["Si", 0.0, 0.6667, 0.1127], ["Si", 0.0, 0.1667, 0.1127], ["C", 0.1667, 0.6667, 0.1268], ["C", 0.3333, 0.0, 0.1268], ["C", 0.1667, 0.1667, 0.1268], ["C", 0.3333, 0.5, 0.1268], ["C", 0.5, 0.8333, 0.1268], ["C", 0.5, 0.3333, 0.1268], ["C", 0.6667, 0.6667, 0.1268], ["C", 0.8333, 0.0, 0.1268], ["C", 0.6667, 0.1667, 0.1268], ["C", 0.8333, 0.5, 0.1268], ["C", 0.0, 0.8333, 0.1268], ["C", 0.0, 0.3333, 0.1268], ["Si", 0.1667, 0.6667, 0.169], ["Si", 0.3333, 0.0, 0.169], ["Si", 0.1667, 0.1667, 0.169], ["Si", 0.3333, 0.5, 0.169], ["Si", 0.5, 0.8333, 0.169], ["Si", 0.5, 0.3333, 0.169], ["Si", 0.6667, 0.6667, 0.169], ["Si", 0.8333, 0.0, 0.169], ["Si", 0.6667, 0.1667, 0.169], ["Si", 0.8333, 0.5, 0.169], ["Si", 0.0, 0.8333, 0.169], ["Si", 0.0, 0.3333, 0.169], ["C", 1.0, 0.5, 0.1829], ["C", 0.1667, 0.8333, 0.1829], ["C", 0.0, 0.0, 0.1829], ["C", 0.1667, 0.3333, 0.1829], ["C", 0.3333, 0.6667, 0.1829], ["C", 0.3333, 0.1667, 0.1829], ["C", 0.5, 0.5, 0.1829], ["C", 0.6667, 0.8333, 0.1829], ["C", 0.5, 1.0, 0.1829], ["C", 0.6667, 0.3333, 0.1829], ["C", 0.8333, 0.6667, 0.1829], ["C", 0.8333, 0.1667, 0.1829], ["Si", 1.0, 0.5, 0.2253], ["Si", 0.1667, 0.8333, 0.2253], ["Si", 0.0, 0.0, 0.2253], ["Si", 0.1667, 0.3333, 0.2253], ["Si", 0.3333, 0.6667, 0.2253], ["Si", 0.3333, 0.1667, 0.2253], ["Si", 0.5, 0.5, 0.2253], ["Si", 0.6667, 0.8333, 0.2253], ["Si", 0.5, 1.0, 0.2253], ["Si", 0.6667, 0.3333, 0.2253], ["Si", 0.8333, 0.6667, 0.2253], ["Si", 0.8333, 0.1667, 0.2253], ["C", 0.1667, 0.6667, 0.2394], ["C", 0.3333, 0.0, 0.2394], ["C", 0.1667, 0.1667, 0.2394], ["C", 0.3333, 0.5, 0.2394], ["C", 0.5, 0.8333, 0.2394], ["C", 0.5, 0.3333, 0.2394], ["C", 0.6667, 0.6667, 0.2394], ["C", 0.8333, 0.0, 0.2394], ["C", 0.6667, 0.1667, 0.2394], ["C", 0.8333, 0.5, 0.2394], ["C", 0.0, 0.8333, 0.2394], ["C", 0.0, 0.3333, 0.2394], ["H", 0.1667, 0.6667, 0.2634], ["H", 0.3333, 0.0, 0.2634], ["H", 0.1667, 0.1667, 0.2634], ["H", 0.3333, 0.5, 0.2634], ["H", 0.5, 0.8333, 0.2634], ["H", 0.5, 0.3333, 0.2634], ["H", 0.6667, 0.6667, 0.2634], ["H", 0.8333, 0.0, 0.2634], ["H", 0.6667, 0.1667, 0.2634], ["H", 0.8333, 0.5, 0.2634], ["H", 0.0, 0.8333, 0.2634], ["H", 0.0, 0.3333, 0.2634], ["O", 0.2017, 0.9423, 0.7575], ["P", 0.8173, 0.5325, 0.7525], ["Hf", 0.9813, 0.5153, 0.813], ["P", 0.8609, 0.2908, 0.7496], ["O", 0.4132, 0.8299, 0.8421], ["Hf", 0.2399, 0.4024, 0.8148], ["O", 0.1542, 0.3189, 0.9641], ["O", 0.6829, 0.1398, 0.9183], ["O", 0.7773, 0.1621, 0.773], ["O", 0.1878, 0.561, 0.8146], ["O", 0.3661, 0.1409, 0.8769], ["O", 0.3142, 0.8523, 0.6947], ["O", 0.7612, 0.361, 0.7489], ["O", 0.6358, 0.3338, 0.6489], ["P", 0.7797, 0.1895, 0.8101], ["O", 0.8232, 0.1729, 0.9646], ["O", 0.8403, 0.1787, 0.6523], ["O", 0.5015, 0.3354, 0.6963], ["O", 0.5922, 0.9036, 0.7129], ["P", 0.0806, 0.8343, 0.8457], ["O", 0.1319, 0.9738, 0.8261], ["O", 0.5329, 0.499, 0.9651], ["O", 0.173, 0.6477, 0.9159], ["O", 0.456, 0.3979, 0.87], ["Hf", 0.1416, 0.1586, 0.9369], ["O", 0.4348, 0.4681, 0.8079], ["Hf", 0.6624, 0.0042, 0.6731], ["P", 0.3618, 0.2471, 0.8533], ["O", 0.5415, 0.828, 0.7965], ["O", 0.1503, 0.4207, 0.7159], ["O", 0.0302, 0.5238, 0.9638], ["O", 0.3102, 0.1731, 0.9628], ["Hf", 0.3067, 0.103, 0.7865], ["O", 0.2559, 0.321, 0.9068], ["O", 0.8379, 0.6682, 0.6489], ["O", 0.6829, 0.5363, 0.7448], ["P", 0.5323, 0.9937, 0.9269], ["P", 0.2349, 0.7426, 0.6702], ["O", 0.6662, 0.805, 0.9632], ["N", 0.0106, 0.4033, 0.7649], ["O", 0.5088, 0.6551, 0.7355], ["P", 0.6831, 0.8232, 0.7891], ["O", 0.2722, 0.4586, 0.7651], ["Hf", 0.2127, 0.653, 0.8593], ["Hf", 0.005, 0.073, 0.8258], ["O", 0.5131, 0.0063, 0.649], ["N", 0.3977, 0.9859, 0.9134], ["P", 0.278, 0.9909, 0.8944], ["O", 0.9362, 0.2245, 0.8195], ["P", 0.8488, 0.2139, 0.9305], ["O", 0.1604, 0.1849, 0.7939], ["O", 0.8633, 0.8384, 0.911], ["O", 0.5599, 0.8743, 0.9172], ["P", 0.1679, 0.6563, 0.9486], ["P", 0.5012, 0.9318, 0.817], ["Hf", 0.0215, 0.3775, 0.6784], ["O", 0.214, 0.6496, 0.7465], ["P", 0.8528, 0.8453, 0.8763], ["N", 0.2087, 0.2395, 0.8475], ["Hf", 0.8888, 0.8308, 0.6755], ["O", 0.8083, 0.6339, 0.9654], ["O", 0.3049, 0.6619, 0.9637], ["O", 0.8163, 0.9263, 0.8066], ["O", 0.0468, 0.8556, 0.7003], ["O", 0.1208, 0.6095, 0.6866], ["O", 0.7803, 0.3313, 0.8128], ["O", 0.1651, 0.7929, 0.9622], ["O", 0.6715, 0.5319, 0.9191], ["O", 0.0003, 0.0048, 0.9644], ["O", 0.3634, 0.1989, 0.6492], ["Hf", 0.1476, 0.7932, 0.7278], ["O", 0.1476, 0.3474, 0.6511], ["O", 0.8623, 0.24, 0.7175], ["O", 0.0042, 0.9992, 0.6494], ["N", 0.2798, 0.4976, 0.8625], ["O", 0.6866, 0.7718, 0.873], ["O", 0.5227, 0.0, 0.962], ["O", 0.9638, 0.467, 0.6468], ["O", 0.0056, 0.5144, 0.8569], ["O", 0.6547, 0.673, 0.7889], ["O", 0.72, 0.8877, 0.7564], ["O", 0.4173, 0.9823, 0.7978], ["O", 0.1699, 0.8108, 0.6485], ["P", 0.6706, 0.5025, 0.9512], ["P", 0.6346, 0.8004, 0.7274], ["N", 0.689, 0.8598, 0.6526], ["O", 0.4249, 0.2758, 0.7635], ["O", 0.1016, 0.7348, 0.8239], ["O", 0.9402, 0.1547, 0.918], ["P", 0.1664, 0.4894, 0.7469], ["Hf", 0.6454, 0.741, 0.9192], ["Hf", 0.4884, 0.4849, 0.7652], ["O", 0.9284, 0.0072, 0.8672], ["O", 0.94, 0.6103, 0.7305], ["O", 0.6689, 0.3628, 0.963], ["N", 0.9202, 0.7692, 0.8567], ["P", 0.354, 0.45, 0.8874], ["O", 0.874, 0.5822, 0.784], ["O", 0.4498, 0.5771, 0.9074], ["O", 0.752, 0.7943, 0.7096], ["P", 0.5, 0.3349, 0.6638], ["O", 0.1674, 0.0112, 0.9118], ["O", 0.5002, 0.4713, 0.6492], ["N", 0.6568, 0.0591, 0.8267], ["N", 0.1998, 0.8583, 0.8714], ["O", 0.4262, 0.222, 0.8258], ["O", 0.326, 0.6957, 0.6504]]}, "definitions": "The barrier for holes is the channel's valence edge less the insulator's, and that for electrons is the insulator's conduction edge less the channel's. By our own rule, the glass's valence edge passes over one filled level for every 20 anions, which in oxides usually puts it 0.2 to 0.7 eV under the highest, and with nitrogen can put it further. Its conduction edge passes over up to as many empty levels that are spread over fewer than ten atoms.", "run_times": ["r²SCAN and HSE06 on the channel's crystal (8 atoms): 8 s on 16 vCPUs (Intel Xeon).", "melt, quench and vibrations of the glass with PET-MAD, 6 runs (112 atoms): 1,265 to 1,587 s each on 4 vCPUs (AMD EPYC, Intel Xeon).", "r²SCAN relaxation of the glass in the DFT code, 5 runs (112 atoms): 428 to 1,208 s each on 16 vCPUs (Intel Xeon).", "levels of the glass in the DFT code, once with HSE06 and twice with dielectric-dependent PBE0, 5 runs (112 atoms): 635 to 1,369 s each on 16 vCPUs (Intel Xeon).", "r²SCAN relaxation of the glass in the DFT code, with no result: 1,023 s on 16 vCPUs (Intel Xeon).", "melt and quench of the insulator on the channel with PET-MAD, 10 runs (275 atoms): 867 to 1,496 s each on 16 vCPUs (AMD EPYC, Intel Xeon).", "r²SCAN relaxation of the stack in the DFT code, 10 runs (371 atoms): 258 to 709 s each on 16 vCPUs (Intel Xeon)."]}